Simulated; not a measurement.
{"formula": "Y5Sb2P", "space_group": "Pnma", "property": "Mössbauer parameters", "of": {"nucleus": "121Sb"}, "method": {"name": "r²SCAN+rVV10", "program": "dft", "known_error": "In our tests its isomer shifts missed 16 measured ones by 0.5 mm/s on average, and its quadrupole couplings missed 83 measured ones of various elements, three of them Sb's, by 10% in the median."}, "notes": ["The parameters are for atoms at rest. Velocities are for the γ ray of 37.13 keV. The coupling is eQVzz, for the ground level's tabulated quadrupole moment Q of −543 mb (Stone, IAEA, INDC(NDS)-0833, 2021).", "The isomer shift is against InSb, from the density at the nucleus by a straight line that is fitted to the measured shifts of 16 sites. In our tests that line put InSb itself at +0.47 mm/s, and not at zero. How well it ranks similar crystals hasn't been tested.", "Spin–orbit coupling is left out, which can move the gradients at and beside Sb. In our tests it moved some heavy elements' by next to nothing, and Bi's in Bi₂Se₃ by over half."], "structure": {"cell": {"a": 11.984, "b": 8.814, "c": 7.924}, "sites": [["Y", "4c", -0.0003, 0.25, 0.0375], ["Y", "4c", 0.2067, 0.25, 0.3524], ["Y", "4c", 0.2979, 0.25, 0.8719], ["Y", "8d", 0.0657, 0.0452, 0.6862], ["Sb", "8d", 0.1725, 0.5089, 0.0765], ["P", "4c", 0.4878, 0.25, 0.0678]], "relaxed_in": "r²SCAN+rVV10", "starting_structure": "a guess, made by putting other elements into another crystal's structure, and relaxing or resizing it with learned potentials"}, "values": {"sites": {"Sb": {"isomer_shift_mm_per_s": 1.88, "quadrupole_coupling_mm_per_s": 2.9, "Vzz_1e21_V_per_m2": -6.62, "asymmetry": 0.49, "Vzz_axis": "at 39° to its shortest bond (to Y)"}}}, "ground_state": {"method": "r²SCAN+rVV10", "program": "dft", "energy_above_hull_meV_per_atom": 0, "magnetic_order": "none"}, "notes_on_the_results": {"notes": ["By Löwdin's projections, Sb's valence shell holds 1.47 s and 3.90 p electrons, of which the p orbital along the axis of Vzz holds 1.31 electrons, and the two across it 1.29 each on average. These counts move charge from anions to cations, so they compare only between sites with like neighbours, and to about 0.03 electron. In our tests an imbalance of under 0.2 electron followed the gradient poorly. In a few test crystals an s electron was worth about −19 mm/s of shift, and a p electron +1."]}, "run_times": {"this_property": ["r²SCAN+rVV10 single point with electric field gradients, 2 runs (32 atoms): 25 s (72 k-points) and 26 s (120 k-points) on 16 vCPUs (AMD EPYC).", "r²SCAN+rVV10 single point (32 atoms, 120 k-points): 64 s on 16 vCPUs (Intel Xeon).", "Together these used 31 vCPU-minutes."]}}